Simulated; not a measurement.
{"formula": "Cu2Ga2SeS3", "space_group": "C2", "property": "point defect", "of": {"defect": "Se vacancy"}, "method": {"name": "HSE06 supercell at one k-point, with the atoms held where r²SCAN left them after a search in PBEsol, and corrected for its size", "program": "VASP 6.6.1, with our DFT code for the band gap and the permittivities, and pydefect 0.10.1 for the correction", "known_error": "Seven anion vacancies' levels were 0.5 eV from measured ones on average."}, "notes": ["Charges from +2 to −2 were calculated, in a supercell of 48 atoms whose images lie 10.0 Å apart. There, at one mean-value k-point, away from Γ, VASP relaxed 13 defect structures with PBEsol, and then, with r²SCAN, the best at each charge that the defect held. A relaxation stops, often at its first step in the second functional, once it is predicted to gain under 4 meV more in the first or 8 meV in the second, and that gain is counted. One that runs out of steps may have up to 50 meV left. The size correction (after Kumagai and Oba) uses a static permittivity of 9.9 to 10.7 by axis.", "Only the nearest neighbours are listed, so longer bonds may be left out.", "The remaining notes are on the crystal's structure and ground state.", "r²SCAN puts Cu's and Ag's filled d levels too high, so such a compound's gap is typically 0.6 to 1.1 eV too narrow, and can close."], "caution": "Some of these results are doubtful; see the notes after them.", "values": {"host_band_gap_eV": 1.93, "stable_charges": [2, 0, -2], "further_charges_may_be_stable": true, "transition_levels": [{"charges": "+2/0", "above_valence_band_eV": 0.19, "below_conduction_band_eV": 1.75}, {"charges": "0/-2", "above_valence_band_eV": 1.64, "below_conduction_band_eV": 0.3}]}, "structure": {"cell": {"a": 11.926, "b": 5.38, "c": 5.397, "beta": 116.67}, "sites": [["Cu", "4c", 0.1324, 0, 0.8679], ["Ga", "4c", 0.1267, 0.4804, 0.3825], ["Se", "2a", 0, 0.7444, 0], ["S", "2b", 0, 0.2353, 0.5], ["S", "4c", 0.2498, 0.2355, 0.2522]], "relaxed_in": "r²SCAN", "starting_structure": "a calculated one from the Open Quantum Materials Database"}, "ground_state": {"method": "r²SCAN", "program": "our DFT code", "energy_above_hull_meV_per_atom": 5, "magnetic_order": "none"}, "notes_on_the_results": {"notes": ["VASP then ran HSE06 on five of the defect's structures and on the perfect cell, with the atoms held. Those are the states that were stable in r²SCAN or might become so, and the hybrid hasn't tested any other charge. The valence-band top is the perfect cell's highest level, moved by r²SCAN's step from its k-point to the true top, and the gap of 1.9 eV is HSE06's by our DFT code.", "As the Fermi level rises through the gap, the defect's charge goes from +2 to 0, then −2. (+2/0) lies 0.19 eV above the valence-band top and 1.75 eV below the conduction-band bottom. It takes more than one electron at once (negative U), and there the charge +1 lies 1.15 eV higher. (0/−2) lies 1.64 eV above the valence-band top and 0.30 eV below the conduction-band bottom. It takes more than one electron at once, but there the charge −1 lies 0.01 eV higher, so near that a negative U isn't shown.", "Counting from the valence-band top, the study from r²SCAN's energies, in the same gap, has (+2/0) at 0.21 eV; (0/−1) at 1.52 eV; (−1/−2) at 1.70 eV.", "At a charge of +2, its 2 nearest Ga (at first 2.40 Å away) move about 0.7 Å outwards, and its 2 nearest Cu (at first 2.43 Å away) move about 0.45 Å outwards. At a charge of 0, its 2 nearest Ga (at first 2.40 Å away) move about 0.45 Å inwards, and its 2 nearest Cu (at first 2.43 Å away) move about 0.35 Å outwards. At a charge of −2, one Cu atom nearby moves 1.0 Å towards the site, and then has 2 Ga at 2.49 to 2.78 Å, 3 S at 2.53 to 2.67 Å and 1 Cu at 2.66 Å, while one other Cu atom moves 0.8 Å towards the site.", "That near the valence-band top, and at so high a charge, (+2/0) may not lie in the gap at all, given the error of the correction for the cell's size. That near the conduction-band bottom, and at so high a charge, (0/−2) may not lie in the gap at all, given the error of the correction for the cell's size."]}, "run_times": {"this_property": ["Our DFT code, r²SCAN single point (8 atoms, 60 k-points): 6 s on 4 vCPUs (AMD EPYC).", "Our DFT code, HSE06 single point (8 atoms, 5×5×5 k-mesh): 72 s on 16 vCPUs (AMD EPYC).", "Our DFT code, r²SCAN single point with band energies (8 atoms, 128 k-points, bands at 4 k-points): 9 s on 4 vCPUs (AMD EPYC).", "Our DFT code, r²SCAN DFPT Γ-point phonons, permittivity and Born charges with their ground state (8 atoms, 128 k-points, 432-point k-mesh for the density and further k-points of its own for the field's response): 2.0 min on 16 vCPUs (AMD EPYC).", "pydefect, finite-size charge corrections, 20 runs: 2 to 3 s each on 4 vCPUs, summing to 51 s.", "Its runs, timed or not, include those on the perfect crystal, and the semilocal search for the defect's structures."]}}